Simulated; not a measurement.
{"formula": "Sc3RuGa2AlGe2", "space_group": "Amm2", "property": "Mössbauer parameters", "of": {"nucleus": "99Ru"}, "method": {"name": "r²SCAN", "program": "dft", "known_error": "In our tests its isomer shifts missed 11 measured ones by 0.06 mm/s on average, of a range of 1.9."}, "notes": ["The parameters are for atoms at rest. Velocities are for the γ ray of 89.4 keV. The coupling is eQVzz, for the excited level's tabulated quadrupole moment Q of +231 mb (Stone, IAEA, INDC(NDS)-0833, 2021).", "The isomer shift is against Ru metal, from the density at the nucleus by a straight line that is fitted to the measured shifts of 11 sites. Four of those are complex ions, which we calculated in salts of our own choice. We haven't compared this nucleus's calculated couplings with measured ones.", "Where the asymmetry is near 1, the signs and Vzz's axis say little."], "values": {"sites": {"Ru": {"isomer_shift_mm_per_s": -0.26, "quadrupole_coupling_mm_per_s": 0.16, "Vzz_1e21_V_per_m2": 2.08, "asymmetry": 0.94, "Vzz_axis": "along a"}}}, "structure": {"cell": {"a": 4.079, "b": 11.568, "c": 6.619}, "sites": [["Sc", "2a", 0, 0, 0], ["Sc", "4d", 0, 0.2091, 0.3749], ["Ru", "2a", 0, 0, 0.5801], ["Ga", "4e", 0.5, 0.12, 0.6986], ["Al", "2b", 0.5, 0, 0.3518], ["Ge", "4e", 0.5, 0.1648, 0.0842]], "relaxed_in": "r²SCAN", "starting_structure": "a calculated one from the Open Quantum Materials Database"}, "ground_state": {"method": "r²SCAN", "program": "dft", "energy_above_hull_meV_per_atom": 5, "magnetic_order": "none"}, "notes_on_the_results": {"notes": ["By Löwdin's projections, Ru's d orbitals hold 7.60 electrons, and dxy + dx²−y² − (dxz + dyz)/2 − dz² is +0.11, with z along the axis of Vzz. These counts move charge from anions to cations, so they compare only between sites with like neighbours, and to about 0.03 electron. A positive imbalance makes Vzz more positive, but uneven p orbitals, which aren't counted, often outweigh it."]}, "run_times": {"this_property": ["r²SCAN single point with electric field gradients, 2 runs (9 atoms): 18 s (1,152 k-points) and 33 s (2,560 k-points) on 16 vCPUs (AMD EPYC).", "r²SCAN single point (9 atoms, 648 k-points): 52 s on 4 vCPUs (AMD EPYC).", "Together these used 17 vCPU-minutes."]}}